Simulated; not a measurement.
{"formula": "Eu4NiTi3O12", "space_group": "P-1", "property": "relaxed structure and formation energy", "method": {"name": "r²SCAN+U (U = 2.4 eV on Ni and 1.4 eV on Ti)", "program": "dft", "known_error": "On oxides and halides with a U in our tests, it missed measured formation enthalpies by 0.03 eV per atom and volumes by 1% on average. Its competing phases and elements may have used any of our builds. Put on one zero, their energies agreed within 0.13 meV per atom in nine of ten, but about one magnetic run in fifty ended in another state."}, "notes": ["A learned potential took the relaxation's first steps, and DFT finished it. No distortion of lower symmetry was looked for, except any that an order of spins or orbitals brings, so the crystal may be unstable against one.", "The hull is built from a list of measured and predicted phases of these elements, in the same method. Most of those were relaxed by a learned potential and then loosely by DFT, which in a few left the potential's cell as it was.", "The energies of the metals with a U, and of O₂, F₂ and Cl₂, each have a shift that is fitted to measured formation enthalpies.", "The states at the Fermi level are averaged over about 0.1 eV.", "A label such as Eu1 counts that element's sites, in the structure's order.", "Our list of phases has no other structure of this formula, so none was compared.", "r²SCAN can make the volume of a compound of divalent Eu 5% too small. It also binds trivalent Eu too weakly, by about 0.6 eV for each Eu atom beyond its usual error, in our test against measurement.", "r²SCAN+U can choose the wrong magnetic order, or give one to a crystal that really has none."], "caution": "Some of these results are doubtful; see the notes after them.", "values": {"formation_energy_eV_per_atom": -3.248, "energy_above_hull_meV_per_atom": 0, "band_gap_eV": 0.0, "states_at_fermi_level_per_eV_per_atom": 1.01, "unenhanced_sommerfeld_coefficient_mJ_per_K2_per_mol_of_atoms": 2.39, "density_g_per_cm3": 7.08, "volume_Å3_per_atom": 11.75, "magnetic_order": "ferrimagnetic", "kind_of_order_is_decided_in_this_method": false, "net_moment_μB_per_formula_unit": 24.0, "dimensions_of_bonding": 3, "is_polar": false, "nearest_neighbours_Å": {"Ti–O": 1.91, "Ni–O": 2.05, "Eu–O": 2.37}, "neighbours": {"Eu1": "10 O at 2.38 to 3.13 Å and 1 Ni at 3.14 Å [1 more O at 3.27 Å]", "Eu2": "10 O at 2.37 to 3.12 Å [2 more O at 3.25 to 3.33 Å]", "Ni": "6 O (2 at 2.05, 2 at 2.06 and 2 at 2.07 Å) [NiO₆ octahedron]", "Ti1, Ti2 and Ti3": "6 O at 1.91 to 2.01 Å [TiO₆ octahedron]", "O1": "1 Ti at 1.91 Å, 1 Ni at 2.07 Å (Ti–O–Ni 156°) and 4 Eu (2 at 2.39 to 2.48 and 2 at 3.12 to 3.13 Å)", "O2 and O5": "1 Ti at 1.93 Å, 1 Ni at 2.05 to 2.06 Å (Ti–O–Ni 155°) and 3 Eu at 2.37 to 2.64 Å", "O3 and O4": "2 Ti at 1.97 to 2.01 Å (155 to 156° apart) and 3 Eu at 2.47 to 2.79 Å", "O6": "2 Ti at 1.96 and 2.01 Å (157° apart) and 4 Eu (2 at 2.41 to 2.53 and 2 at 3.07 to 3.10 Å)"}, "shortest_distances_of_other_pairs_Å": {"Eu–Ti": 3.18, "Eu–Eu": 3.76, "Ni–Ti": 3.89, "Ti–Ti": 3.89}, "lowest_mixture_of_other_formulas": [{"formula": "Eu7Ti6O21", "space_group": "R-3", "share_of_atoms": 0.773, "formation_energy_eV_per_atom": -3.43, "structure_is_by_analogy": true}, {"formula": "Eu3TiO6", "space_group": "Cmc2_1", "share_of_atoms": 0.136, "formation_energy_eV_per_atom": -3.394, "structure_is_by_analogy": true}, {"formula": "NiO", "space_group": "Fm-3m", "share_of_atoms": 0.082, "formation_energy_eV_per_atom": -1.234, "structure_is_from": "the Materials Project"}, {"formula": "Ni", "share_of_atoms": 0.009}], "energy_above_that_mixture_meV_per_atom": -34}, "structure": {"cell": {"a": 5.467, "b": 5.532, "c": 7.774, "alpha": 90.15, "beta": 90.11, "gamma": 90.08}, "sites": [["Eu", "2i", 0.0078, 0.457, 0.2395], ["Eu", "2i", 0.4943, 0.9649, 0.2405], ["Ni", "1a", 0, 0, 0], ["Ti", "1b", 0, 0, 0.5], ["Ti", "1e", 0.5, 0.5, 0], ["Ti", "1h", 0.5, 0.5, 0.5], ["O", "2i", 0.0728, 0.9839, 0.7396], ["O", "2i", 0.2166, 0.7007, 0.0357], ["O", "2i", 0.2147, 0.7105, 0.4604], ["O", "2i", 0.2891, 0.2145, 0.4608], ["O", "2i", 0.2999, 0.2164, 0.0358], ["O", "2i", 0.4279, 0.4848, 0.7461]], "relaxed_in": "r²SCAN+U (U = 2.4 eV on Ni and 1.4 eV on Ti)", "before_relaxation": {"source": "a guess, made by putting other elements into another crystal's structure, and relaxing or resizing it with learned potentials", "space_group": "P-1", "cell": {"a": 5.455, "b": 5.552, "c": 7.741, "alpha": 90.15, "beta": 90.1, "gamma": 90.1}, "sites": [["Eu", "2i", 0.0087, 0.4547, 0.2407], ["Eu", "2i", 0.4929, 0.9624, 0.2418], ["Ni", "1a", 0, 0, 0], ["Ti", "1b", 0, 0, 0.5], ["Ti", "1e", 0.5, 0.5, 0], ["Ti", "1h", 0.5, 0.5, 0.5], ["O", "2i", 0.0754, 0.9836, 0.7418], ["O", "2i", 0.214, 0.7014, 0.0368], ["O", "2i", 0.2163, 0.7133, 0.4586], ["O", "2i", 0.2867, 0.2165, 0.4583], ["O", "2i", 0.2994, 0.2152, 0.0375], ["O", "2i", 0.425, 0.4835, 0.7469]]}}, "notes_on_the_results": {"notes": ["Through its 10 O, each Eu shares faces with 2 Eu, 1 Ni and 3 Ti, edges with 4 Eu, 1 Ni and 3 Ti, and corners with 8 Eu. Through its 6 O, Ni shares faces with 4 Eu, edges with 4 Eu, and corners with 6 Ti. Through its 6 O, Ti1 shares faces with 4 Eu, edges with 4 Eu, and corners with 2 Ni and 4 Ti (Ti–O–Ti 155 to 156°). Through its 6 O, Ti2 shares faces with 4 Eu, edges with 4 Eu, and corners with 4 Ni and 2 Ti (Ti–O–Ti 157°). Through its 6 O, Ti3 shares faces with 4 Eu, edges with 4 Eu, and corners with 6 Ti (Ti–O–Ti 155 to 157°).", "The formation energy is relative to distorted bcc Eu (antiferromagnetic in r²SCAN), Ni's fitted energy, Ti's fitted energy and O₂'s fitted energy.", "The relaxed crystal is itself among the listed phases, one built by analogy with a form of Nd₄NiMn₃O₁₂.", "The lowest calculated mixture of competing phases rests on the fitted energy of Ni, with which that metal's compounds are usually off by 0.1 eV for each of its atoms, and seldom by over 0.3. Alloys and other metal-rich compounds of Ni are left out in r²SCAN+U, and one of them might lower the mixture.", "Its Eu has a moment of about 6 μB, which marks it as trivalent, or nearly so. The real trivalent ion has no moment in its ground state, since its orbital moment, which is left out here, cancels its spin. r²SCAN+U also puts its one empty majority-spin 4f level at or just above the Fermi level, which closes any real gap or makes it far too narrow.", "The magnetic order is undecided, since the lowest states are too close to rank with confidence.", "Occupations of the d shells' natural orbitals, out of 1 for each spin, with U = 2.4 eV on Ni and 1.4 eV on Ti: Ni, majority 1.00, 0.99 × 4 and minority 0.99 × 3, 0.15 × 2; Ti1, majority 0.30, 0.27, 0.19, 0.18, 0.15 and minority 0.31, 0.27, 0.18 × 2, 0.14; Ti2, majority 0.30, 0.27, 0.19, 0.18, 0.17 and minority 0.32, 0.28, 0.18, 0.17, 0.16; Ti3, majority 0.29 × 2, 0.19, 0.18, 0.17 and minority 0.29 × 2, 0.17, 0.16 × 2.", "The electrons with a U may settle in several states, and this is the lowest that a search found in this cell.", "Its Fermi level lies less than 0.1 eV below a gap of about 0.5 eV, with 2 holes between them for every 20 atoms. r²SCAN puts europium's filled 4f states too high, which often closes a gap, and then makes its magnetic order unreliable. In that functional the crystal's electrons nearly fill whole bands, so the real one may well be a semiconductor."]}, "run_times": {"relaxation_and_ground_state": ["The learned potential PET-OMat, first guess at the structure, which DFT may not use (20 atoms): 15 s on 4 vCPUs (Intel Xeon).", "r²SCAN+U single point, 47 runs (spin-polarised): from 9 s (20 atoms, 36 k-points) to 3.1 min (20 atoms, 378 k-points) on 16 vCPUs, summing to 36 min.", "r²SCAN+U single point, 2 runs (20 atoms, 24 k-points, spin-polarised, light settings): 11 to 20 s each on 4 vCPUs.", "r²SCAN+U search for the lowest filling of the orbitals, 2 runs (20 atoms, 12 k-points, spin-polarised, light settings): 53 to 56 s each on 4 vCPUs.", "r²SCAN+U relaxation (20 atoms, 168 k-points, spin-polarised, 5 steps): 52 s on 16 vCPUs (AMD EPYC).", "r²SCAN+U single point with band energies, 4 runs (20 atoms, 392 k-points, spin-polarised): from 48 s (bands at 15 k-points) to 3.4 min (bands at 227 k-points) on 16 vCPUs, summing to 7.3 min.", "Together these used 12 vCPU-hours."]}}